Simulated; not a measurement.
{"formula": "CuNiF4", "space_group": "Cmmm", "property": "infrared spectrum", "method": {"name": "r²SCAN+U (U = 2.4 eV on Ni), from the harmonic vibrations at Γ and the Born charges, with those charges from Berry phases, and with the electronic permittivity in HSE06", "program": "dft", "known_error": "In our tests of r²SCAN on 200 measured infrared and Raman lines of 41 crystals, half of the frequencies were within 1.6% and nine in ten within 7%, soft ones worst, but no intensity was compared with a measurement; none of those tests was on a magnet."}, "notes": ["In our tests HSE06's electronic permittivity was 5% below the measured one in MnO, and 7 to 25% below PBEsol+U's in four oxides.", "By symmetry, the optical modes are 2Ag + 2B1g + B2g + B3g, seen in Raman spectra alone; and 3B1u + 3B2u + 3B3u, seen in infrared spectra alone.", "Only a few kinds of bond are examined in naming a mode's motion, so it may also stretch others.", "The magnetic order has less symmetry than the atoms, and the modes are averaged over its domains, so any splitting that it causes is left out.", "The lines are at their harmonic, transverse frequencies, and a negative one is imaginary. Stability away from Γ wasn't calculated. Intensities are areas, averaged over directions and for a mole of the formula as it's written. A relative one has the largest as 100, and is null where symmetry forbids the line. Brackets give the direction of the field that is absorbed. Only the main shares of the kinetic energy are given.", "The remaining notes are on the crystal's structure and ground state.", "r²SCAN+U can choose the wrong magnetic order, or give one to a crystal that really has none."], "caution": "Some of these results are doubtful; see the notes after them.", "structure": {"cell": {"a": 6.375, "b": 6.592, "c": 3.17}, "sites": [["Cu", "2a", 0, 0, 0], ["Ni", "2c", 0.5, 0, 0.5], ["F", "4g", 0.2981, 0, 0], ["F", "4j", 0, 0.2029, 0.5]], "relaxed_in": "r²SCAN+U (U = 2.4 eV on Ni)", "starting_structure": "a calculated one from the Open Quantum Materials Database"}, "values": {"infrared_active_lines": 9, "strongest_line_cm-1": null, "as_calculated_for_the_unstable_structure": {"strongest_line_cm-1": 471, "its_intensity_km_per_mol": 382, "total_intensity_km_per_mol": 1313, "highest_polar_longitudinal_frequency_cm-1": 589, "lines": [{"frequency_cm-1": -167, "symmetry": "B3g", "relative_intensity": null, "raman_active": true, "kinetic_energy": "F 100%", "motion": "stretches Cu–F"}, {"frequency_cm-1": 66, "symmetry": "B1g", "relative_intensity": null, "raman_active": true, "kinetic_energy": "F 100%"}, {"frequency_cm-1": 165, "symmetry": "B1u (∥ c)", "relative_intensity": 0, "raman_active": false, "kinetic_energy": "Ni 44%, Cu 42%"}, {"frequency_cm-1": 202, "symmetry": "B3u (∥ a)", "relative_intensity": 24, "raman_active": false, "kinetic_energy": "F 78%, Ni 19%"}, {"frequency_cm-1": 218, "symmetry": "B2u (∥ b)", "relative_intensity": 24, "raman_active": false, "kinetic_energy": "F 52%, Cu 48%"}, {"frequency_cm-1": 261, "symmetry": "B1g", "relative_intensity": null, "raman_active": true, "kinetic_energy": "F 100%"}, {"frequency_cm-1": 269, "symmetry": "B2u (∥ b)", "relative_intensity": 0, "raman_active": false, "kinetic_energy": "Ni 44%, F 37%, Cu 20%"}, {"frequency_cm-1": 288, "symmetry": "B3u (∥ a)", "relative_intensity": 0, "raman_active": false, "kinetic_energy": "Ni 49%, Cu 45%"}, {"frequency_cm-1": 292, "symmetry": "B2g", "relative_intensity": null, "raman_active": true, "kinetic_energy": "F 100%", "motion": "stretches Ni–F"}, {"frequency_cm-1": 320, "symmetry": "B1u (∥ c)", "relative_intensity": 87, "raman_active": false, "kinetic_energy": "F 66%, Cu 26%", "motion": "stretches Cu–F"}, {"frequency_cm-1": 366, "symmetry": "B1u (∥ c)", "relative_intensity": 16, "raman_active": false, "kinetic_energy": "F 82%, Ni 18%", "motion": "stretches Ni–F"}, {"frequency_cm-1": 410, "symmetry": "Ag", "relative_intensity": null, "raman_active": true, "kinetic_energy": "F 100%", "motion": "stretches Ni–F and Cu–F"}, {"frequency_cm-1": 427, "symmetry": "B2u (∥ b)", "relative_intensity": 91, "raman_active": false, "kinetic_energy": "F 73%, Ni 26%", "motion": "stretches Ni–F"}, {"frequency_cm-1": 471, "symmetry": "B3u (∥ a)", "relative_intensity": 100, "raman_active": false, "kinetic_energy": "F 78%, Cu 19%", "motion": "stretches Cu–F"}, {"frequency_cm-1": 541, "symmetry": "Ag", "relative_intensity": null, "raman_active": true, "kinetic_energy": "F 100%", "motion": "stretches Cu–F and Ni–F"}]}}, "ground_state": {"method": "r²SCAN+U", "program": "dft", "energy_above_hull_meV_per_atom": 28, "magnetic_order": "ferrimagnetic"}, "notes_on_the_results": {"notes": ["The second strongest line, at 427 cm⁻¹, is 91% as strong as the strongest, so a small error could make them change places. No line or strength counts as a value, since the structure is unstable.", "The Born charges, as means over directions and each element's atoms, are 2.17 for Cu, 2.21 for Ni and −1.09 for F. A line's dipole needn't follow from the mean Born charges, since their principal values run from −1.63 to −0.54 for F.", "An imaginary frequency means that in r²SCAN+U the crystal would distort along that vibration. Moving the atoms along the vibration at 167i cm⁻¹ would lower the space group to C2/m.", "The remaining notes are on the crystal's structure and ground state.", "The crystal's relaxation began in space group P2/m with 6 atoms in the primitive cell, and ended within 0.03 Å of the higher symmetry of space group Cmmm.", "Another structure of this formula, one built by analogy with a form of LiCoF₄, in space group P2_1/c, lies 21 meV per atom below the crystal.", "The crystal has moments on Cu, which has no U, and in our tests on such compounds the gap in r²SCAN+U was typically a third of HSE06's."]}, "run_times": {"this_property": ["r²SCAN+U finite-difference Γ-point phonons with their ground state (6 atoms, 560 k-points, spin-polarised): 2.3 min on 16 vCPUs (Intel Xeon).", "r²SCAN+U single point with Berry-phase polarisation, 7 runs (6 atoms, 768 k-points, spin-polarised): 36 to 64 s each on 4 vCPUs (Intel Xeon), summing to 6.0 min.", "r²SCAN+U single point with Berry-phase polarisation, 6 runs (6 atoms, 768 k-points, spin-polarised): 12 to 33 s each on 16 vCPUs, summing to 2.5 min.", "HSE06 single point (6 atoms, 120 k-points, spin-polarised): 3.5 min on 16 vCPUs (Intel Xeon).", "HSE06 DFPT permittivity and Born charges with their ground state (6 atoms, 120 k-points, further k-points of its own for the field's response, spin-polarised): 6.2 min on 16 vCPUs (Intel Xeon).", "Together these used 4.3 vCPU-hours."]}}